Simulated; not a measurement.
{"formula": "Sc4AgIn3", "space_group": "P4/mmm", "property": "electric field gradients and quadrupole couplings", "method": {"name": "r²SCAN", "program": "dft", "known_error": "In our tests on 74 crystals, none a known magnet or with a U, 83 quadrupole couplings lay typically 10% from the measured ones, but small ones can be far off, and in four salts with nearly degenerate d orbitals Fe's Mössbauer splittings were mostly 1.6 to 3 times too large."}, "notes": ["The gradients are for atoms at rest. Vzz is the tensor's principal value of largest size. A coupling is the size of eQVzz/h, for the isotope's tabulated quadrupole moment Q (Stone, IAEA, INDC(NDS)-0833, 2021). A site's number counts its element's sites in the structure's order.", "Spin–orbit coupling is left out, which can move the gradients at and beside In. In our tests it moved some heavy elements' by next to nothing, and Bi's in Bi₂Se₃ by over half.", "The gradients are those of the magnetic state, whose order, uneven filling of the orbitals or slight distortion can give a site a gradient or an asymmetry that the structure's symmetry forbids. Where it makes a site's atoms differ, the largest is given. An NQR line leaves out the hyperfine field of that order, which would split it.", "The remaining notes are on the crystal's structure and ground state.", "r²SCAN can give a metal moments that are too large, or that the real one lacks, and can choose the wrong order."], "caution": "Some of these results are doubtful; see the notes after them.", "values": {"sites": {"Sc1": {"Vzz_1e21_V_per_m2": 0.94, "asymmetry": 0.0, "isotope": "45Sc", "quadrupole_coupling_size_MHz": 5.03, "highest_NQR_line_MHz": 1.08}, "Sc2": {"Vzz_1e21_V_per_m2": 1.04, "asymmetry": 0.0, "isotope": "45Sc", "quadrupole_coupling_size_MHz": 5.51, "highest_NQR_line_MHz": 1.18}, "Ag": {"Vzz_1e21_V_per_m2": 5.91, "asymmetry": 0.0}, "In1": {"Vzz_1e21_V_per_m2": -10.9, "asymmetry": 0.0, "Vzz_axis": "along c", "isotope": "115In", "quadrupole_coupling_size_MHz": 203, "highest_NQR_line_MHz": 33.8}, "In2": {"Vzz_1e21_V_per_m2": -10.1, "asymmetry": 0.0, "Vzz_axis": "along c", "isotope": "115In", "quadrupole_coupling_size_MHz": 188, "highest_NQR_line_MHz": 31.4}}}, "structure": {"cell": {"a": 3.311, "c": 15.878}, "sites": [["Sc", "2g", 0, 0, 0.1119], ["Sc", "2g", 0, 0, 0.3696], ["Ag", "1c", 0.5, 0.5, 0], ["In", "1d", 0.5, 0.5, 0.5], ["In", "2h", 0.5, 0.5, 0.239]], "relaxed_in": "r²SCAN", "starting_structure": "a calculated one from the Alexandria database"}, "ground_state": {"method": "r²SCAN", "program": "dft", "energy_above_hull_meV_per_atom": 19, "magnetic_order": "antiferromagnetic", "kind_of_order_is_decided_in_this_method": false}, "notes_on_the_results": {"notes": ["By Löwdin's projections, In1's p orbital along the axis of Vzz holds 0.99 electrons, and the two across it 0.78 each on average; In2's p orbital along the axis of Vzz holds 1.03 electrons, and the two across it 0.80 each on average. These counts move charge from anions to cations, so they compare only between sites with like neighbours, and to about 0.03 electron. In our tests such counts followed large changes of a gradient, but not always those of about 10%.", "At Sc1, Sc2 and Ag, a coarser mesh of k-points may change the gradient by up to a quarter, or by 0.04 × 10²¹ V/m² where it is small.", "The remaining notes are on the crystal's structure and ground state.", "The magnetic order is undecided, since the lowest states are too close to rank with confidence."]}, "run_times": {"this_property": ["r²SCAN single point with electric field gradients, 2 runs (8 atoms, spin-polarised): 46 s (1,176 k-points) and 93 s (2,352 k-points) on 16 vCPUs (AMD EPYC).", "r²SCAN single point (8 atoms, 484 k-points, spin-polarised): 1.7 min on 4 vCPUs (AMD EPYC).", "Together these used 44 vCPU-minutes."]}}